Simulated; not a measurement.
{"formula": "PdCu4Ga4", "space_group": "I4/mmm", "property": "plasma frequency and Fermi velocity", "method": {"name": "r²SCAN", "program": "The DFT code and BoltzTraP2 26.3.1", "known_error": "In our tests on 28 metals, its plasma frequencies missed the measured ones by 13% in the median and were mostly too high, most of all in the magnets Fe and FeSn, at 1.7 and 2.6 times the measured."}, "notes": ["BoltzTraP2 interpolated the bands from 430 irreducible k-points. The sums over the Fermi surface are at 300 K, without spin–orbit coupling. The plasma frequency is Drude's, unscreened. All electrons are taken to have one mean free path λ, which isn't calculated. Correlations that make electrons heavier are left out."], "values": {"plasma_frequency_eV": 8.07, "rms_fermi_velocity_1e5_m_per_s": 11.7, "resistivity_times_mean_free_path_1e-16_ohm_m2": 9.01, "lowest_plasma_frequency_eV": 8.05, "highest_plasma_frequency_eV": 8.12, "resistivity_times_mean_free_path_along_best_axis_1e-16_ohm_m2": 8.75, "resistivity_times_mean_free_path_along_worst_axis_1e-16_ohm_m2": 9.15}, "structure": {"cell": {"a": 8.023, "c": 3.772}, "sites": [["Pd", "2a", 0, 0, 0], ["Cu", "8h", 0.3282, 0.3282, 0], ["Ga", "8i", 0.3205, 0, 0]], "relaxed_in": "r²SCAN", "starting_structure": "a calculated one from the Alexandria database"}, "ground_state": {"method": "r²SCAN", "program": "dft", "energy_above_hull_meV_per_atom": 108, "magnetic_order": "none"}, "notes_on_the_results": {"notes": ["The plasma frequency is 8.05 eV in the ab plane and 8.12 along c, with a root mean square of 8.07. On their own k-mesh, these sums have 0.25 states per eV and atom at the Fermi level.", "The resistivity times λ is 9.15 × 10⁻¹⁶ Ω m² in the ab plane and 8.75 along c, with a harmonic mean of 9.01."]}, "run_times": {"this_property": ["r²SCAN single point with band energies, 2 runs (9 atoms, 375 k-points): 12 s (bands at 78 k-points) and 18 s (bands at 159 k-points) on 4 vCPUs (AMD EPYC).", "r²SCAN single point with band energies, 3 runs (9 atoms, 375 k-points): from 9 s to 20 s (both of those: bands at 320 k-points) on 16 vCPUs, summing to 46 s.", "BoltzTraP2, band interpolation and Boltzmann transport, 3 runs (9 atoms, 5 bands): from 11 s (430 irreducible k-points) to 18 s (78 irreducible k-points) on 4 vCPUs (Intel Xeon), summing to 43 s.", "Together these used 17 vCPU-minutes."]}}